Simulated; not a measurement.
{"material": "amorphous Sn₇₉Zn₂₁ oxide", "nominal_atomic_percent": {"O": 64.16, "Sn": 28.32, "Zn": 7.53}, "how_its_cells_were_made": "The learned potential PET-MAD-S 1.6 cooled 6 melts of about 99 atoms (starting temperature 3200 to 3800 K) at 71 to 84 K/ps, with its pressure corrected to DFT's, to 45% of their starting temperature, and then to 300 K in a few ps. VASP, in r²SCAN+rVV10 without spin, then relaxed each glass's atoms and volume at 0 K. Springs kept the hot anions from pairing. So fast a quench leaves more disorder than a real glass has, and the composition may really crystallise or unmix.", "cells": 6, "density": {"method": "The volume that VASP's r²SCAN+rVV10 gave after the learned potential's quench.", "known_error": "It was 4% from the measured density (root mean square) in 45 oxide glasses and dense films.", "g_per_cm3": 6.35}, "thermal_conductivity": {"method": "Calculated by the harmonic theory of Allen and Feldman, in r²SCAN+rVV10 without spin, by our plane-wave PAW DFT code. That relaxed each cell's atoms again at its volume, to 0.003 eV/Å, and found its force constants by perturbation theory, at 500 eV and Γ. They were interpolated to 4×4×4 wavevectors, with the long-ranged forces of the Born charges. A mode's diffusivity sums its couplings to the others by the heat flux, and we gave that sum's delta function a Gaussian's standard deviation of 1 to 1.1 meV, which is four spacings of the lower half of the modes. The modes have Bose–Einstein statistics, and the structure is frozen at every temperature. Anharmonicity, the long free paths of sound waves, any electrons' heat and a film's interfaces are left out.", "known_error": "It usually reads low, and it failed its check on films. For about 55 bulk oxide glasses at room temperature, it gave a median 0.8 of the measured value, and 0.65 to 1.1 for eight in ten. About a quarter of those were measured as diffusivities, which we multiplied by our own heat capacities. For 19 oxide and nitride films the median was 0.8 too, but that range was 0.5 to 1.6, and it predicted the changes between one laboratory's films no better than assuming none. In–Zn and In–Ga–Zn oxides read 0.45 to 0.75, and no oxide of Hf or Zr could be checked. Other temperatures are nearly unchecked, and the cold values can be much lower still, as Si₃N₄'s was at 100 K.", "numerical_tests": "In tests on three to fourteen oxide cells each, other k-points, a higher cutoff or HSE06 moved the value at 300 K by under 2%. Twice the atoms moved Al₂O₃'s by 2%, and SiO₂'s by −1 ± 8%. VASP's force constants, with our own sum, agreed within 3% in two cells.", "cautions": ["Some of these results are doubtful; see the notes after them."], "at_300_k_w_per_m_k": 0.794, "its_standard_error_over_the_cells": 0.02, "by_cell_at_300_k_w_per_m_k": {"1": 0.825, "2": 0.8, "3": 0.76, "4": 0.728, "5": 0.826, "6": 0.823}, "thermal_diffusivity_at_300_k_mm2_per_s": 0.321, "by_temperature_w_per_m_k": {"100 K": 0.432, "150 K": 0.575, "200 K": 0.675, "250 K": 0.745, "300 K": 0.794, "400 K": 0.855, "500 K": 0.888, "600 K": 0.908}, "notes_on_the_results": {"cautions": ["In cell 1, the Bragg reflections are near or over our limit for a glass, so there may be some crystalline order.", "In cell 5, some interpolated modes away from Γ are imaginary, and are left out."]}}, "minimum_thermal_conductivity": {"method": "Cahill and Pohl's formula, for comparison, with the speeds of sound from Voigt's averages of VASP's r²SCAN+rVV10 elastic constants. For those a learned potential proposed how the ions follow a strain.", "known_error": "For about 75 oxides and nitrides, the value at 300 K was a median 1.0 times the measured one, and 0.7 to 1.6 for eight in ten. Such cells' Young's moduli average about a fifth under the measured ones, so the speeds are probably a tenth low.", "longitudinal_and_transverse_speeds_km_per_s": [5.23, 2.69], "at_300_k_w_per_m_k": 0.96, "at_high_temperature_w_per_m_k": 1.1}, "thermodynamics": {"method": "Our harmonic sums over the same r²SCAN+rVV10 modes of our DFT code, at constant volume.", "known_error": "They weren't checked against measurements. They leave out anharmonicity, expansion, the glass transition and the configurational entropy.", "heat_capacity_j_per_g_k": {"100 K": 0.166, "150 K": 0.246, "200 K": 0.308, "250 K": 0.355, "300 K": 0.389, "400 K": 0.432, "500 K": 0.457, "600 K": 0.472}, "vibrational_entropy_at_300_k_j_per_k_and_mole_of_atoms": 20.3, "zero_point_energy_mev_per_atom": 67.1}, "vibrations": {"method": "Our sums over the same harmonic r²SCAN+rVV10 modes and Allen–Feldman diffusivities of our DFT code, with the cells pooled. A participation ratio is 1 where all atoms share a mode's energy equally.", "known_error": "They weren't checked against measurements. In four cells of various glasses, VASP's wavenumbers agreed within about 5 cm⁻¹ (root mean square). So small a cell describes the lowest band poorly, and overstates a localised mode's participation ratio.", "columns": ["per cent of the modes", "their mean diffusivity in mm²/s", "per cent of the conductivity at 300 K", "their mean participation ratio at Γ", "per cent of the infrared intensity at Γ, by the Born charges of every cell"], "by_wavenumber_per_cm": {"0 to 50": [1.5, 0.93, 5.8, 0.15, 0.2], "50 to 100": [7.7, 0.492, 15.4, 0.26, 1.1], "100 to 150": [10.6, 0.422, 17.9, 0.31, 2.0], "150 to 200": [9.9, 0.388, 14.8, 0.37, 4.2], "200 to 250": [9.2, 0.329, 11.3, 0.4, 6.2], "250 to 300": [8.2, 0.252, 7.3, 0.38, 7.7], "300 to 350": [6.2, 0.207, 4.3, 0.33, 8.3], "350 to 400": [5.3, 0.188, 3.1, 0.24, 9.1], "400 to 450": [5.8, 0.22, 3.8, 0.24, 11.9], "450 to 500": [6.3, 0.251, 4.2, 0.26, 12.1], "500 to 550": [6.0, 0.252, 3.7, 0.25, 10.7], "550 to 600": [5.6, 0.247, 3.1, 0.23, 9.1], "600 to 650": [5.3, 0.224, 2.4, 0.22, 7.3], "650 to 700": [4.5, 0.19, 1.6, 0.19, 3.9], "700 to 750": [4.3, 0.141, 1.0, 0.14, 3.7], "750 to 800": [2.5, 0.058, 0.2, 0.07, 1.5], "800 to 850": [0.9, 0.021, 0.0, 0.03, 1.1], "850 to 900": [0.1, 0.018, 0.0, 0.03, 0.0]}}, "dielectric_response": {"method": "Perturbation theory in r²SCAN+rVV10 by our DFT code, on a shifted 2×2×2 mesh, with the ions' part from the harmonic modes at Γ. One soft mode can dominate that part in a cell, so these are medians over every cell.", "known_error": "These weren't themselves checked against measurements. In 356 oxide cells both constants were a median 2% above those of a method in VASP, whose static constant erred by about 25% against measured oxides. That one was 1.6 to 1.8 times too high for five of nine films with much La or Zr, and only 0.4 to 0.6 of the four highest measured constants, those of Nb₂O₅, SrTa₂O₆, LaLuO₃ and a bismuth borate.", "electronic_dielectric_constant": 4.26, "static_dielectric_constant": 15.1, "mean_born_charges_e": {"O": -2.06, "Sn": 4.07, "Zn": 2.24}}, "run_times": ["r²SCAN+rVV10 relaxation, perturbation theory with a field and Allen–Feldman sums in our DFT code, 6 runs (98 to 100 atoms): 453 to 879 s each on 16 vCPUs (AMD EPYC)."]}